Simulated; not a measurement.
{"formula": "C12H14Cl2N2O8", "space_group": "P-1", "property": "orbital make-up of the electronic states", "method": {"name": "r²SCAN+rVV10, with Löwdin's projections of the states", "program": "our DFT code", "known_error": "In our tests on 61 crystals, our DFT code and VASP agreed within 0.05 eV on a centre and 1 point on a share nine times in ten, but another choice of orbitals often changes a share by 10 to 60% of itself, and typically moves a centre by 0.1 eV, or by 0.3 for an early metal's d and 0.7 for a metal's p."}, "notes": ["Our DFT code projects the states on free atoms' orbitals, made orthogonal by Löwdin's method, and our own script averages over energy, so counts and shares are approximate.", "A shell's centre is the mean energy of the middle 80% of its filled states, over all its element's atoms, and its marks are the means around their 10% and 90% points. Its count includes its share of the bonds, so a formally empty shell has one too.", "Energies are from the valence-band top, and states are counted down to −12 eV. A shell may have gaps between its marks, so its centre is a mean and needn't be a level. Weight in a distant band can pull a mark far out, and the centre too.", "The shares of the highest filled and the lowest empty state are means over any states that are degenerate with them. Those within 0.3 eV can differ, since a flatter band nearby can outweigh that state.", "The rest of the states lies in shells that aren't named, such as most elements' outer s, or in no orbital, as between the atoms.", "The remaining notes are on the crystal's structure and ground state.", "In a crystal of molecules, the gap in r²SCAN+rVV10 was typically 35 to 45% narrower than by G₀W₀ in our tests."], "caution": "Some of these results are doubtful; see the notes after them.", "values": {"filled_shells": {"C 2p": {"electrons_per_atom": 2.9, "centre_eV": -4.52, "lower_mark_eV": -9.2, "upper_mark_eV": -1.0}, "H 1s": {"electrons_per_atom": 0.7, "centre_eV": -5.3, "lower_mark_eV": -9.7, "upper_mark_eV": -2.7}, "O 2p": {"electrons_per_atom": 4.7, "centre_eV": -2.43, "lower_mark_eV": -7.1, "upper_mark_eV": -0.1}, "N 2p": {"electrons_per_atom": 3.1, "centre_eV": -6.15, "lower_mark_eV": -11.1, "upper_mark_eV": -1.7}, "Cl 3p": {"electrons_per_atom": 1.4, "centre_eV": -6.99, "lower_mark_eV": -7.2, "upper_mark_eV": -5.3}}, "shares_within_0.3_eV_of_the_valence_band_top_percent": {"O 2p": 96, "C 2p": 4, "the rest": 1}, "shares_within_0.3_eV_of_the_conduction_band_bottom_percent": {"C 2p": 75, "N 2p": 20, "H 1s": 1, "O 2p": 1, "the rest": 4}, "shares_of_the_highest_filled_state_percent": {"O 2p": 87, "C 2p": 12, "the rest": 1}, "shares_of_the_lowest_empty_state_percent": {"C 2p": 75, "N 2p": 19, "H 1s": 1, "O 2p": 1, "the rest": 3}}, "structure": {"cell": {"a": 6.059, "b": 6.519, "c": 9.696, "alpha": 98.15, "beta": 95.5, "gamma": 99.54}, "sites": [["C", "2i", 0.0437, 0.1175, 0.0255], ["C", "2i", 0.0532, 0.7483, 0.55], ["C", "2i", 0.1387, 0.1781, 0.4122], ["C", "2i", 0.1651, 0.1366, 0.2724], ["C", "2i", 0.1773, 0.7573, 0.7929], ["C", "2i", 0.2117, 0.7153, 0.6539], ["H", "2i", 0.0469, 0.7876, 0.0352], ["H", "2i", 0.0788, 0.7173, 0.4406], ["H", "2i", 0.2231, 0.1585, 0.018], ["H", "2i", 0.2673, 0.1525, 0.4901], ["H", "2i", 0.2927, 0.7338, 0.8791], ["H", "2i", 0.3068, 0.0753, 0.2341], ["H", "2i", 0.3608, 0.6543, 0.6284], ["O", "2i", 0.2392, 0.2683, 0.7588], ["O", "2i", 0.4194, 0.4914, 0.1589], ["O", "2i", 0.4268, 0.7768, 0.3412], ["O", "2i", 0.4639, 0.8404, 0.1093], ["N", "2i", 0.0087, 0.1691, 0.1734], ["Cl", "2i", 0.4819, 0.2912, 0.7872]], "relaxed_in": "r²SCAN+rVV10", "starting_structure": "a measured one from the Crystallography Open Database"}, "ground_state": {"method": "r²SCAN+rVV10", "program": "our DFT code", "energy_above_hull_meV_per_atom": 636, "magnetic_order": "none"}, "notes_on_the_results": {"notes": ["What a shell has below the lowest energy that is counted, as in the 2s bands of N, O and F, is left out, so its count can be short. That limit may run through a band here, so the marks and centres of N 2p may depend on it."]}, "run_times": {"this_property": ["Our DFT code, r²SCAN+rVV10 single point with density of states (38 atoms, 60 k-points, 540-point k-mesh for the density of states): 2.2 min on 16 vCPUs (Intel Xeon)."]}}